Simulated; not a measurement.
{"material": "amorphous Al₇₅La₂₅ oxide", "nominal_atomic_percent": {"Al": 30.0, "La": 10.0, "O": 60.0}, "how_its_cells_were_made": "The learned potential PET-MAD-S 1.6 cooled 6 melts of about 100 atoms (starting temperature 3300 to 4400 K) at 73 to 97 K/ps, with its pressure corrected to DFT's, to 45% of their starting temperature, and then to 300 K in a few ps. VASP, in r²SCAN+rVV10 without spin, then relaxed each glass's atoms and volume at 0 K. Springs kept the hot anions from pairing. So fast a quench leaves more disorder than a real glass has, and the composition may really crystallise or unmix.", "cell": "Number 4 of 6. One cell's values scatter about the glass's.", "atoms_in_the_cell": {"Al": 30, "La": 10, "O": 60}, "structure": {"method": "A learned potential's quench, last relaxed in r²SCAN+rVV10 by our DFT code.", "cubic_cell_side_angstrom": 10.785, "positions_angstrom": {"Al": [[4.49, 1.84, 9.14], [4.5, 4.47, 10.3], [5.76, 6.9, 6.48], [7.28, 0.42, 9.62], [10.11, 6.98, 5.25], [0.83, 10.55, 4.29], [4.65, 5.02, 4.55], [5.91, 8.5, 0.54], [1.61, 5.36, 9.44], [5.96, 7.84, 3.68], [7.99, 8.54, 6.36], [3.38, 4.26, 2.45], [8.05, 5.07, 5.8], [9.96, 6.81, 8.19], [8.35, 8.35, 9.57], [8.47, 7.25, 1.65], [4.11, 4.65, 7.42], [7.16, 5.27, 8.62], [6.91, 3.24, 10.77], [1.66, 0.64, 10.18], [3.35, 6.87, 0.49], [5.21, 9.86, 5.47], [6.88, 4.9, 2.94], [3.42, 9.1, 2.8], [1.12, 8.45, 9.79], [8.67, 9.82, 4.09], [2.62, 1.31, 2.35], [1.97, 5.27, 5.4], [0.86, 3.23, 0.98], [9.05, 4.22, 0.94]], "La": [[3.39, 1.89, 5.65], [0.68, 7.24, 2.44], [2.47, 8.47, 6.08], [5.86, 0.7, 2.12], [4.45, 9.55, 8.75], [10.52, 3.0, 4.27], [7.26, 1.8, 6.41], [9.63, 0.08, 1.18], [10.06, 3.17, 8.31], [10.08, 10.44, 7.72]], "O": [[6.0, 10.08, 10.59], [4.61, 7.71, 10.44], [5.86, 0.91, 8.52], [6.82, 8.9, 4.86], [1.09, 9.87, 0.0], [0.92, 10.28, 6.0], [3.81, 2.52, 2.67], [7.6, 8.93, 8.05], [9.54, 2.23, 6.1], [7.85, 4.2, 7.34], [5.61, 5.68, 7.71], [5.0, 2.77, 10.58], [5.68, 0.71, 4.85], [2.92, 7.65, 1.95], [3.28, 0.67, 9.59], [0.85, 4.01, 10.22], [8.39, 1.28, 8.37], [3.11, 5.89, 6.57], [9.49, 5.79, 1.54], [6.21, 4.78, 10.02], [5.18, 4.66, 2.93], [1.69, 1.27, 3.86], [7.47, 7.75, 0.26], [8.54, 3.83, 10.07], [5.42, 8.7, 2.2], [3.01, 5.15, 3.99], [10.23, 8.16, 9.3], [9.81, 7.83, 6.75], [1.72, 9.22, 3.56], [5.09, 8.45, 6.78], [1.58, 4.13, 2.25], [8.64, 10.07, 10.06], [3.59, 10.68, 2.08], [5.36, 6.56, 4.8], [8.58, 10.22, 5.86], [3.69, 5.18, 0.89], [7.52, 6.75, 6.21], [1.03, 6.72, 4.91], [1.44, 3.63, 5.7], [1.72, 6.87, 10.48], [10.03, 2.9, 1.59], [0.45, 1.25, 9.08], [9.76, 8.46, 1.55], [7.18, 6.7, 2.81], [2.13, 8.74, 8.41], [9.43, 8.13, 4.14], [4.26, 8.88, 4.33], [0.41, 5.62, 8.17], [7.77, 10.4, 2.66], [7.41, 3.92, 1.59], [9.71, 5.29, 5.33], [4.77, 3.87, 5.82], [3.85, 10.57, 6.48], [3.94, 2.9, 7.9], [1.58, 1.59, 0.93], [10.06, 0.12, 3.62], [3.33, 5.05, 9.11], [8.38, 6.51, 8.89], [7.34, 1.53, 0.27], [7.44, 4.18, 4.45]]}}, "density": {"method": "The volume that VASP's r²SCAN+rVV10 gave after the learned potential's quench.", "known_error": "It was 4% from the measured density (root mean square) in 45 oxide glasses and dense films.", "g_per_cm3": 4.18}, "thermal_conductivity": {"method": "Calculated by the harmonic theory of Allen and Feldman, in r²SCAN+rVV10 without spin, by our plane-wave PAW DFT code. That relaxed the cell's atoms again at its volume, to 0.003 eV/Å, and found its force constants by perturbation theory, at 500 eV and Γ. They were interpolated to 4×4×4 wavevectors, with the long-ranged forces of the Born charges. A mode's diffusivity sums its couplings to the others by the heat flux, and we gave that sum's delta function a Gaussian's standard deviation of 1.3 meV, which is four spacings of the lower half of the modes. The modes have Bose–Einstein statistics, and the structure is frozen at every temperature. Anharmonicity, the long free paths of sound waves, any electrons' heat and a film's interfaces are left out.", "known_error": "It usually reads low, and it failed its check on films. For about 55 bulk oxide glasses at room temperature, it gave a median 0.8 of the measured value, and 0.65 to 1.1 for eight in ten. About a quarter of those were measured as diffusivities, which we multiplied by our own heat capacities. For 19 oxide and nitride films the median was 0.8 too, but that range was 0.5 to 1.6, and it predicted the changes between one laboratory's films no better than assuming none. In–Zn and In–Ga–Zn oxides read 0.45 to 0.75, and no oxide of Hf or Zr could be checked. Other temperatures are nearly unchecked, and the cold values can be much lower still, as Si₃N₄'s was at 100 K.", "at_300_k_w_per_m_k": 0.993, "along_x_y_and_z_at_300_k_w_per_m_k": [1.02, 0.95, 1.01], "by_temperature_w_per_m_k": {"100 K": 0.431, "150 K": 0.639, "200 K": 0.795, "250 K": 0.909, "300 K": 0.993, "400 K": 1.1, "500 K": 1.16, "600 K": 1.2}}, "dielectric_response": {"method": "Perturbation theory in r²SCAN+rVV10 by our DFT code, on a shifted 2×2×2 mesh, with the ions' part from the harmonic modes at Γ. One soft mode can dominate that part in a cell.", "known_error": "These weren't themselves checked against measurements. In 356 oxide cells both constants were a median 2% above those of a method in VASP, whose static constant erred by about 25% against measured oxides. That one was 1.6 to 1.8 times too high for five of nine films with much La or Zr, and only 0.4 to 0.6 of the four highest measured constants, those of Nb₂O₅, SrTa₂O₆, LaLuO₃ and a bismuth borate.", "electronic_dielectric_constant": 3.2, "static_dielectric_constant": 14.4, "mean_born_charges_e": {"Al": 2.71, "La": 3.92, "O": -2.01}}, "run_times": ["r²SCAN+rVV10 relaxation, perturbation theory with a field and Allen–Feldman sums in our DFT code (100 atoms): 379 s on 16 vCPUs (AMD EPYC)."]}